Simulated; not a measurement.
{"formula": "HfTiSnC", "space_group": "P-3m1", "property": "Mössbauer parameters", "of": {"nucleus": "119Sn"}, "method": {"name": "r²SCAN", "program": "dft", "known_error": "In our tests its isomer shifts missed 27 measured ones by 0.12 mm/s on average, and its splittings were typically a quarter off, and too large for tin(II)."}, "notes": ["The parameters are for atoms at rest. Velocities are for the γ ray of 23.87 keV. The splitting has the sign of eQVzz, for the excited level's tabulated quadrupole moment Q of −132 mb (Stone, IAEA, INDC(NDS)-0833, 2021).", "The isomer shift is against CaSnO₃ or SnO₂, from the density at the nucleus by a straight line that is fitted to the measured shifts of 27 sites. How well it ranks similar crystals hasn't been tested.", "Spin–orbit coupling is left out, which can move the gradients at and beside Hf and Sn. In our tests it moved some heavy elements' by next to nothing, and Bi's in Bi₂Se₃ by over half."], "values": {"sites": {"Sn": {"isomer_shift_mm_per_s": 2.03, "quadrupole_splitting_mm_per_s": 2.4, "Vzz_1e21_V_per_m2": -29.0, "asymmetry": 0, "Vzz_axis": "along c"}}}, "structure": {"cell": {"a": 3.249, "c": 14.115}, "sites": [["Hf", "2d", "1/3", "2/3", 0.0888], ["Ti", "2d", "1/3", "2/3", 0.423], ["Sn", "2d", "1/3", "2/3", 0.7392], ["C", "1a", 0, 0, 0], ["C", "1b", 0, 0, 0.5]], "relaxed_in": "r²SCAN", "starting_structure": "a calculated one from the Open Quantum Materials Database"}, "ground_state": {"method": "r²SCAN", "program": "dft", "energy_above_hull_meV_per_atom": 20, "magnetic_order": "none"}, "notes_on_the_results": {"notes": ["By Löwdin's projections, Sn's valence shell holds 1.43 s and 2.87 p electrons, of which the p orbital along the axis of Vzz holds 1.23 electrons, and the two across it 0.82 each on average. These counts move charge from anions to cations, so they compare only between sites with like neighbours, and to about 0.03 electron. In our tests such counts followed large changes of a gradient, but not always those of about 10%. In a few test crystals an s electron was worth about +3.6 mm/s of shift, and a p electron −0.4."]}, "run_times": {"this_property": ["r²SCAN single point with electric field gradients, 2 runs (8 atoms): 16 s (1,800 k-points) and 37 s (3,528 k-points) on 16 vCPUs (Intel Xeon).", "r²SCAN single point (8 atoms, 900 k-points): 49 s on 4 vCPUs (Intel Xeon).", "Together these used 17 vCPU-minutes."]}}